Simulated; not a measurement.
{"material": "amorphous SiO₂/largely crystalline HfO₂ with an oxide layer of 50% Ta and 50% Y, at 3.6×10¹⁴ cations/cm²", "family": "thinner and thicker dipole layers between amorphous silica and largely crystalline hafnia", "design": {"dopant": "Y", "codopant": "Ta", "share": 50, "cations": 4}, "added_cations_1e14_per_cm2": {"Ta": 1.81, "Y": 1.81}, "method": "Learned potentials made this structure. NEP89 quenched the two films, and PET-MAD relaxed them, and then, with every mass set to 25 u, melted the middle of the stack at 5000 K, held it at 3200 K for 4.5 ps, cooled it to 1400 K in 9 ps and then to 100 K, and relaxed it. r²SCAN at 500 eV (PAW, Γ point, dipole correction) then relaxed it for up to 12 steps, towards 0.12 eV/Å. Atoms tagged 0 stayed where the potentials put them, and those tagged 2 moved as one body. The undoped stacks' and crystalline oxides' values were calculated beforehand in the DFT code, with the same PAW files. A threshold shift is the vacuum step of a blank, which is the same stack with a layer of HfO₂, less this stack's. The blank's layer has as many cations as this one. What HSE06 adds to the blank is taken from a blank with eight. No cell was tested for whether bonds still join the silica to the hafnia.", "check_against_measurements": "At this dose the method failed its check. With La, Al and Y, mean shifts from the blank were 0.165 V off, where predicting no shift gives 0.166, though the three came out in the measured order. From the stack with no layer, which wasn't the check's zero, they were 0.05 V off. The measured values were interpolated or scaled from other doses, and the other elements and quantities are unchecked at this one. Measured with Ta alone, in other stacks: about +0.1 V from a cap of unknown dose (Sato et al., VLSI Symposium 2008). Measured with Y alone, in other stacks: −0.14 V for 0.1 nm of its oxide, and −0.22 V for 0.7 nm (Zheng et al., IEEE Transactions on Electron Devices, 2022).", "limits": "There is no silicon channel, gate metal or fixed charge, and the layer was put at the interface by hand. The potentials have no explicit long-range electrostatics. PET-MAD's energies favour large dipoles more than r²SCAN's do, so it probably exaggerates differences between layers. The slab's free faces can set its gap. The melt's height is fixed by an assumed volume for each oxide, which the added thickness mostly repeats.", "note": "This is one small glass. Its step scatters from glass to glass by 0.6 to 1.2 V, depending on the layer, so only the mean of many is a prediction. A state's shares are as the DFT code divides it among the atoms, and another division would give other shares.", "zero_of_the_shifts": "The blank only adds HfO₂ to HfO₂, which should shift nothing, yet its vacuum step lies 0.21 ± 0.05 V from that of the stack with no layer, for an unknown cause. So the zero of these shifts is unsure by about that much, and those from the blank were mostly more negative than the measured ones. This layer's mean shift is negative from the blank and positive from the stack with no layer, so the calculation doesn't show which way it moves a threshold.", "threshold_shift_of_all_cells_V": {"mean": -0.13, "standard_error": 0.082, "cells": 127, "mean_from_the_stack_with_no_layer": 0.084}, "r2SCAN": {"vacuum_step_hafnia_less_silica_eV": -0.8, "slab_gap_eV": 3.9, "highest_filled_state_shares": {"O": 0.96, "Si": 0.0, "Hf": 0.04, "Ta": 0.0, "Y": 0.0}, "lowest_empty_state_shares": {"O": 0.32, "Si": 0.01, "Hf": 0.08, "Ta": 0.57, "Y": 0.01}, "threshold_shift_V": -1.119, "largest_force_left_eV_per_angstrom": 0.088, "dopants": {"Ta": {"effective_coordination_number": 4.47, "oxygen_bond_angstrom": 1.903, "share_of_its_oxygens_on_Si": 0.1, "share_of_its_oxygens_on_Hf": 0.8}, "Y": {"effective_coordination_number": 5.27, "oxygen_bond_angstrom": 2.252, "share_of_its_oxygens_on_Si": 0.3, "share_of_its_oxygens_on_Hf": 0.7}}, "Si_O_Si_bridges": 44, "oxygens_on_one_Si": 8, "O_O_bonds": 0}, "structure_from_the_learned_potentials": {"cell_angstrom": [10.5, 10.5, 28.0], "elements": "O O O O O O O O Si O Si O O O Si O Si O O Si O Si O O Si Si Si O O O Si O O O Si O Si O O O Si O O O O O O O O Si Si Si Si O Si O O O O Si O O Si O Si O Si O O O Si Si Hf O O Hf Hf O O O O Hf O O O O O Hf O Hf O O O O Hf O O Hf O Hf O Hf O O O O O O Hf O O O O Hf Hf Hf O Hf O O Hf O O O Hf O Hf O O O Hf Hf O O Hf O Hf O O O Hf O Hf O Ta O O O O O O Y O Y Ta O", "tags": "001010101101101100101000000111100101010101101000101000101111001110101011212122221212212111121121211212122211222212112122112122122122112111121211111111111111", "positions_angstrom": [[5.346, 7.885, 5.559], [6.791, 5.822, 5.96], [6.151, 8.97, 13.344], [0.037, 2.566, 6.775], [3.881, 8.196, 12.377], [3.437, 4.273, 8.194], [8.54, 5.309, 12.43], [1.665, 0.792, 5.807], [3.167, 8.976, 11.094], [7.014, 1.928, 10.11], [1.586, 2.216, 6.569], [7.372, 5.243, 10.052], [9.557, 7.841, 10.167], [2.336, 8.826, 7.305], [8.187, 1.007, 9.464], [1.532, 3.186, 9.911], [7.77, 0.373, 6.408], [4.191, 5.452, 5.935], [6.488, 3.742, 11.958], [1.474, 7.513, 7.782], [8.166, 8.192, 12.19], [8.383, 5.905, 6.229], [7.542, 0.557, 8.003], [5.347, 9.317, 7.755], [9.937, 8.491, 6.019], [5.214, 8.133, 8.87], [2.143, 9.734, 5.944], [10.094, 3.133, 11.878], [1.557, 8.762, 11.148], [3.942, 8.308, 9.826], [8.118, 8.551, 10.571], [5.153, 6.782, 7.955], [8.458, 3.424, 8.094], [2.676, 2.174, 12.57], [2.932, 2.97, 9.009], [3.416, 0.041, 11.136], [5.375, 6.476, 6.358], [6.038, 6.371, 12.212], [8.534, 5.994, 7.854], [0.764, 6.367, 11.685], [9.028, 3.075, 6.596], [5.219, 1.536, 12.158], [9.893, 4.544, 9.754], [8.937, 9.77, 6.109], [0.274, 4.6, 13.91], [9.098, 7.178, 5.482], [3.725, 9.862, 5.503], [1.899, 6.135, 7.002], [8.343, 10.117, 10.29], [8.52, 4.809, 8.965], [5.275, 7.585, 12.986], [2.922, 4.879, 6.763], [5.168, 9.394, 6.127], [10.449, 7.977, 7.474], [7.752, 8.633, 13.707], [0.84, 8.941, 5.24], [6.661, 8.155, 9.823], [9.653, 1.777, 9.667], [7.623, 7.703, 15.073], [10.458, 3.098, 10.28], [6.382, 10.398, 5.694], [2.355, 1.893, 7.955], [0.603, 7.521, 10.592], [3.956, 2.404, 10.102], [6.625, 2.148, 11.666], [8.192, 1.866, 5.9], [3.722, 1.595, 11.53], [2.261, 3.598, 5.971], [1.477, 7.079, 9.308], [8.988, 4.465, 5.745], [9.493, 4.12, 13.049], [7.105, 5.196, 11.667], [3.835, 2.346, 22.335], [8.78, 9.772, 14.216], [2.546, 4.099, 22.705], [7.462, 2.308, 18.582], [1.17, 4.098, 21.235], [0.048, 9.348, 20.938], [7.827, 5.841, 20.744], [7.822, 9.343, 20.744], [2.138, 10.165, 14.576], [3.832, 9.346, 22.336], [6.104, 6.038, 16.922], [5.301, 5.847, 20.937], [4.986, 7.596, 22.756], [6.266, 4.009, 19.192], [2.574, 9.346, 20.752], [4.375, 2.201, 19.068], [4.211, 1.156, 14.934], [4.459, 5.419, 15.289], [4.881, 7.282, 14.534], [7.792, 7.595, 22.696], [8.9, 0.769, 18.429], [0.52, 7.807, 14.342], [1.169, 7.599, 21.237], [3.701, 4.072, 18.68], [2.541, 0.596, 22.707], [4.555, 9.288, 18.58], [3.054, 5.576, 13.942], [3.838, 5.846, 22.333], [8.537, 8.297, 17.802], [6.421, 4.098, 21.23], [3.58, 0.542, 18.558], [10.232, 7.599, 22.76], [4.988, 4.097, 22.758], [2.544, 7.599, 22.708], [8.95, 3.296, 17.899], [1.062, 3.875, 19.06], [9.08, 9.346, 22.328], [2.578, 5.85, 20.752], [0.05, 2.348, 20.939], [5.296, 9.348, 20.94], [1.212, 2.58, 16.779], [9.082, 2.347, 22.328], [8.528, 1.419, 14.254], [0.323, 9.605, 15.059], [4.984, 0.597, 22.759], [2.12, 4.319, 17.361], [7.79, 0.599, 22.693], [10.231, 0.597, 22.757], [1.269, 6.212, 13.55], [1.12, 5.943, 16.834], [7.793, 4.1, 22.706], [3.634, 7.506, 18.967], [6.414, 0.598, 21.227], [7.824, 2.355, 20.745], [9.964, 9.477, 18.764], [0.053, 5.849, 20.944], [10.235, 4.096, 22.759], [0.826, 0.497, 19.148], [1.167, 0.598, 21.235], [9.082, 5.845, 22.331], [8.623, 3.348, 14.134], [0.495, 9.174, 16.984], [6.416, 7.598, 21.227], [0.771, 7.854, 19.153], [1.956, 7.56, 17.621], [6.088, 0.756, 19.188], [3.576, 5.966, 17.035], [2.576, 2.344, 20.753], [4.931, 5.837, 18.655], [5.298, 2.348, 20.939], [0.075, 2.246, 18.386], [5.822, 9.216, 16.838], [7.014, 7.761, 16.949], [5.618, 2.461, 17.402], [6.142, 7.626, 18.935], [6.962, 1.401, 15.445], [3.29, 8.932, 16.924], [10.459, 1.121, 14.735], [3.522, 3.554, 15.845], [2.056, 1.965, 14.61], [5.814, 4.058, 14.713], [4.151, 9.482, 15.057], [5.396, 2.448, 15.547], [7.739, 1.34, 12.489]]}, "structure_after_r2SCAN": {"cell_angstrom": [10.5, 10.5, 28.0], "elements": "O O O O O O O O Si O Si O O O Si O Si O O Si O Si O O Si Si Si O O O Si O O O Si O Si O O O Si O O O O O O O O Si Si Si Si O Si O O O O Si O O Si O Si O Si O O O Si Si Hf O O Hf Hf O O O O Hf O O O O O Hf O Hf O O O O Hf O O Hf O Hf O Hf O O O O O O Hf O O O O Hf Hf Hf O Hf O O Hf O O O Hf O Hf O O O Hf Hf O O Hf O Hf O O O Hf O Hf O Ta O O O O O O Y O Y Ta O", "tags": "001010101101101100101000000111100101010101101000101000101111001110101011212122221212212111121121211212122211222212112122112122122122112111121211111111111111", "positions_angstrom": [[5.346, 7.885, 5.559], [6.791, 5.822, 5.96], [6.119, 8.854, 13.296], [0.037, 2.566, 6.775], [3.852, 8.152, 12.36], [3.437, 4.273, 8.194], [8.496, 5.225, 12.436], [1.665, 0.792, 5.807], [3.132, 8.929, 11.075], [7.032, 1.867, 10.104], [1.586, 2.216, 6.569], [7.36, 5.204, 10.037], [9.551, 7.77, 10.139], [2.336, 8.826, 7.305], [8.213, 0.965, 9.457], [1.53, 3.181, 9.906], [7.77, 0.373, 6.408], [4.191, 5.452, 5.935], [6.473, 3.655, 11.915], [1.474, 7.513, 7.782], [8.144, 8.107, 12.134], [8.383, 5.905, 6.229], [7.542, 0.557, 8.003], [5.347, 9.317, 7.755], [9.937, 8.491, 6.019], [5.214, 8.133, 8.87], [2.143, 9.734, 5.944], [10.039, 3.066, 11.836], [1.527, 8.692, 11.15], [3.931, 8.279, 9.814], [8.121, 8.502, 10.53], [5.153, 6.782, 7.955], [8.458, 3.424, 8.094], [2.644, 2.135, 12.499], [2.932, 2.97, 9.009], [3.355, -0.003, 11.086], [5.375, 6.476, 6.358], [5.992, 6.28, 12.14], [8.534, 5.994, 7.854], [0.735, 6.268, 11.648], [9.028, 3.075, 6.596], [5.189, 1.451, 12.106], [9.893, 4.532, 9.748], [8.937, 9.77, 6.109], [0.23, 4.472, 13.89], [9.098, 7.178, 5.482], [3.725, 9.862, 5.503], [1.899, 6.135, 7.002], [8.386, 10.064, 10.259], [8.52, 4.809, 8.965], [5.238, 7.478, 12.933], [2.922, 4.879, 6.763], [5.168, 9.394, 6.127], [10.449, 7.977, 7.474], [7.711, 8.492, 13.656], [0.84, 8.941, 5.24], [6.654, 8.138, 9.797], [9.67, 1.746, 9.624], [7.584, 7.5, 14.954], [10.453, 3.074, 10.253], [6.382, 10.398, 5.694], [2.355, 1.893, 7.955], [0.589, 7.447, 10.582], [3.959, 2.37, 10.073], [6.605, 2.06, 11.648], [8.192, 1.866, 5.9], [3.697, 1.542, 11.48], [2.261, 3.598, 5.971], [1.476, 7.045, 9.296], [8.988, 4.465, 5.745], [9.44, 4.018, 13.034], [7.08, 5.113, 11.644], [3.745, 2.132, 22.166], [8.731, 9.631, 14.18], [2.456, 3.886, 22.536], [7.342, 2.075, 18.369], [1.079, 3.884, 21.066], [-0.043, 9.135, 20.769], [7.737, 5.628, 20.575], [7.732, 9.129, 20.574], [2.1, 10.059, 14.474], [3.742, 9.132, 22.166], [6.025, 5.822, 16.789], [5.21, 5.633, 20.768], [4.896, 7.382, 22.587], [6.176, 3.795, 19.026], [2.483, 9.133, 20.583], [4.242, 2.0, 18.934], [4.227, 0.972, 14.751], [4.428, 5.234, 15.169], [4.842, 7.126, 14.465], [7.701, 7.381, 22.527], [8.812, 0.552, 18.284], [0.63, 7.679, 14.275], [1.079, 7.385, 21.068], [3.592, 3.886, 18.55], [2.451, 0.383, 22.537], [4.491, 9.102, 18.436], [3.071, 5.4, 13.774], [3.747, 5.632, 22.164], [8.483, 8.086, 17.662], [6.33, 3.884, 21.061], [3.481, 0.332, 18.411], [10.142, 7.385, 22.591], [4.898, 3.883, 22.588], [2.453, 7.386, 22.539], [8.841, 3.065, 17.709], [0.95, 3.701, 18.902], [8.99, 9.132, 22.158], [2.487, 5.636, 20.582], [-0.04, 2.135, 20.77], [5.206, 9.135, 20.771], [1.146, 2.389, 16.662], [8.992, 2.134, 22.159], [8.499, 1.29, 14.25], [0.296, 9.47, 14.944], [4.893, 0.384, 22.59], [2.028, 4.139, 17.221], [7.7, 0.385, 22.523], [10.14, 0.384, 22.587], [1.273, 6.04, 13.496], [1.056, 5.763, 16.633], [7.703, 3.886, 22.536], [3.564, 7.316, 18.814], [6.323, 0.384, 21.058], [7.734, 2.142, 20.575], [9.896, 9.28, 18.62], [-0.038, 5.636, 20.774], [10.144, 3.882, 22.589], [0.741, 0.308, 18.988], [1.077, 0.384, 21.066], [8.992, 5.632, 22.161], [8.572, 3.214, 14.094], [0.441, 9.007, 16.849], [6.326, 7.384, 21.057], [0.697, 7.636, 18.983], [1.887, 7.378, 17.452], [5.981, 0.524, 19.015], [3.497, 5.77, 16.889], [2.485, 2.13, 20.584], [4.846, 5.626, 18.511], [5.207, 2.135, 20.77], [-0.028, 2.063, 18.253], [5.774, 9.015, 16.702], [6.946, 7.549, 16.843], [5.44, 2.283, 17.278], [6.079, 7.413, 18.786], [6.999, 1.313, 15.532], [3.228, 8.749, 16.775], [10.432, 0.992, 14.631], [3.469, 3.368, 15.704], [2.028, 1.817, 14.522], [5.785, 3.882, 14.594], [4.087, 9.314, 14.934], [5.353, 2.274, 15.424], [7.675, 1.218, 12.498]]}, "run_times": ["melt and quench of 2 cells with the learned potential PET-MAD, 64 runs (156 atoms): 2,221 to 5,518 s each on 4 vCPUs (AMD EPYC, Intel Xeon).", "r²SCAN relaxation, 127 runs (156 atoms): 96 to 543 s each on 16 vCPUs (AMD EPYC, Intel Xeon).", "HSE06 single point, 4 runs (156 atoms): 345 to 803 s each on 16 vCPUs (AMD EPYC, Intel Xeon)."]}